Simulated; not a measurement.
{"formula": "ZnSe", "space_group": "P6_3mc", "property": "point defect", "of": {"defect": "Li on Zn's site"}, "method": {"name": "DD-RSH-CAM supercell at one k-point, with the atoms held where r²SCAN left them after a search in PBEsol, and corrected for its size", "program": "VASP 6.6.1, with our DFT code for the band gap and the permittivities, and pydefect 0.10.1 for the correction", "known_error": "Four deep acceptors' levels were 0.4 to 1.2 eV deeper than measured."}, "notes": ["Charges from +1 to −1 were calculated, in a supercell of 48 atoms whose images lie 10.4 Å apart. There, at one mean-value k-point, away from Γ, VASP relaxed seven defect structures with PBEsol, and then, with r²SCAN, the best at each charge that the defect held. A relaxation stops, often at its first step in the second functional, once it is predicted to gain under 4 meV more in the first or 8 meV in the second, and that gain is counted. One that runs out of steps may have up to 50 meV left. The size correction (after Kumagai and Oba) uses a static permittivity of 9.1 to 9.6 by axis.", "This Li has no valence electron left to give once the defect's charge is −1, so at +1 the further holes are on the host's atoms, some of which may have formed a new bond. Only the nearest neighbours are listed, so longer bonds may be left out.", "The remaining notes are on the crystal's structure and ground state.", "The gap in r²SCAN is typically 20 to 30% too narrow, by our tests."], "caution": "Some of these results are doubtful; see the notes after them.", "values": {"host_band_gap_eV": 3.11, "stable_charges": [1, -1], "further_charges_may_be_stable": true, "transition_levels": [{"charges": "+1/-1", "above_valence_band_eV": 0.21, "below_conduction_band_eV": 2.9}]}, "structure": {"cell": {"a": 4, "c": 6.57}, "sites": [["Zn", "2b", "1/3", "2/3", 0], ["Se", "2b", "1/3", "2/3", 0.374]], "relaxed_in": "r²SCAN", "starting_structure": "a measured one from the Crystallography Open Database"}, "ground_state": {"method": "r²SCAN", "program": "our DFT code", "energy_above_hull_meV_per_atom": 0, "magnetic_order": "none"}, "notes_on_the_results": {"notes": ["VASP then ran DD-RSH-CAM on three of the defect's structures and on the perfect cell, with the atoms held. Those are the states that were stable in r²SCAN or might become so, and the hybrid hasn't tested any other charge. The valence-band top is the perfect cell's highest level, moved by r²SCAN's step from its k-point to the true top, and the gap of 3.1 eV is DD-RSH-CAM's by our DFT code. DD-RSH-CAM's share of exact exchange falls from 100% at short range to 16% at long range, which is the inverse of the crystal's electronic permittivity, and is half way between at 0.4 Å.", "As the Fermi level rises through the gap, the defect's charge goes from +1 to −1. (+1/−1) lies 0.21 eV above the valence-band top and 2.90 eV below the conduction-band bottom. It takes more than one electron at once (negative U), and there the charge 0 lies 0.10 eV higher by a hydrogen-like estimate.", "Counting from the valence-band top, the study from r²SCAN's energies, in HSE06's gap of 2.5 eV, has (0/−1) shallow, about 0.11 eV from the valence-band top by a hydrogen-like model.", "At a charge of −1, it has 4 Se at 2.48 Å, where Zn had 4 Se at 2.45 Å. At a charge of +1, it has 4 Se at 2.37 to 2.52 Å, where Zn had 4 Se at 2.45 Å, and lies 0.5 Å off the site, and 2 Se atoms have moved 0.8 Å off their sites.", "In DD-RSH-CAM some of the charge is in a band at a charge of 0, so that state is left out.", "At a charge of +1, DD-RSH-CAM leaves a force of 0.7 eV/Å, net of any in the perfect cell, on an atom, so that state might gain up to some tenths of an eV by relaxing.", "These further numbers aren't settled. A state at a charge of 0 isn't counted, since some of the charge is in a band. If it is counted, then by DD-RSH-CAM's own states, at +1, 0 and −1, (+1/0) lies 0.09 eV above the valence-band top, and (0/−1) lies 0.33 eV above the valence-band top. The energy of so spread a hole depends on the cell. At its one k-point, the perfect crystal's highest filled level lies 0.22 eV below the valence-band top, and the hole gains up to 0.28 eV by exchange with itself.", "A charge of 0 came out stable in r²SCAN, and here its energy is only an estimate, so the level that skips it may be false.", "Another form of this crystal is 4 meV per atom lower, so this one may be unstable to a distortion that this supercell can't hold."]}, "run_times": {"this_property": ["Our DFT code, r²SCAN DFPT permittivity and Born charges with their ground state (4 atoms, 196 k-points, further k-points of its own for the field's response): 24 s on 4 vCPUs (AMD EPYC).", "Our DFT code, RPA@r²SCAN dielectric matrix at one q-point with its ground state (4 atoms, 2×2×2 k-mesh, 817 empty bands, 150 eV screening cutoff): 24 s on 4 vCPUs (Intel Xeon).", "Our DFT code, DD-RSH-CAM single point (4 atoms, 144 k-points): 19 s on 16 vCPUs (AMD EPYC).", "Our DFT code, r²SCAN single point (4 atoms, 144 k-points): 6 s on 4 vCPUs (AMD EPYC).", "Our DFT code, HSE06 single point (4 atoms, 144 k-points): 9 s on 16 vCPUs (AMD EPYC).", "Our DFT code, r²SCAN single point with band energies (4 atoms, 245 k-points, bands at 4 k-points): 7 s on 4 vCPUs (AMD EPYC).", "Our DFT code, r²SCAN DFPT Γ-point phonons, permittivity and Born charges with their ground state (4 atoms, 196 k-points, further k-points of its own for the field's response): 37 s on 4 vCPUs (AMD EPYC).", "pydefect, finite-size charge corrections, 8 runs: 2 to 3 s each on 4 vCPUs, summing to 18 s.", "Its runs, timed or not, include those on the perfect crystal, and the semilocal search for the defect's structures."]}}